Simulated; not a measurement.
{"formula": "Pd4Cu7Au", "space_group": "P-3m1", "property": "relaxed structure and formation energy", "method": {"name": "r²SCAN", "program": "dft", "known_error": "On alloys and other crystals with few anions or none in our tests, it missed measured formation enthalpies by 0.05 eV per atom and volumes by 1.5% on average. Its competing phases and elements may have used any of our builds. Put on one zero, their energies agreed within 0.13 meV per atom in nine of ten, but about one magnetic run in fifty ended in another state."}, "notes": ["A learned potential took the relaxation's first steps, and DFT finished it. No distortion of lower symmetry was looked for, except any that an order of spins or orbitals brings, so the crystal may be unstable against one.", "The values with spin–orbit coupling rest on a further run, with no atom moved. All the others leave it out.", "The hull is built from a list of measured and predicted phases of these elements, in the same method. Most of those were relaxed by a learned potential and then loosely by DFT, which in a few left the potential's cell as it was.", "In our tests the cohesive energies of 22 transition metals missed by 0.4 eV per atom on average, and a compound carries its elements' errors in proportion.", "The states at the Fermi level are averaged over about 0.1 eV.", "A label such as Pd1 counts that element's sites, in the structure's order.", "The formation energy is relative to fcc Pd (ferromagnetic in r²SCAN, unlike the real metal; the moments lower that metal by about 10 meV per Pd atom), fcc Cu and fcc Au.", "Our list of phases has no other structure of this formula, so none was compared."], "structure": {"cell": {"a": 4.198, "c": 10.365}, "sites": [["Pd", "2d", "1/3", "2/3", 0.0769], ["Pd", "2d", "1/3", "2/3", 0.3347], ["Cu", "1a", 0, 0, 0], ["Cu", "2c", 0, 0, 0.2371], ["Cu", "2d", "1/3", "2/3", 0.5886], ["Cu", "2d", "1/3", "2/3", 0.8247], ["Au", "1b", 0, 0, 0.5]], "relaxed_in": "r²SCAN", "before_relaxation": {"source": "a calculated one from the Alexandria database", "space_group": "P-3m1", "cell": {"a": 4.253, "c": 10.498}, "sites": [["Pd", "2d", "1/3", "2/3", 0.077], ["Pd", "2d", "1/3", "2/3", 0.3347], ["Cu", "1a", 0, 0, 0], ["Cu", "2c", 0, 0, 0.2374], ["Cu", "2d", "1/3", "2/3", 0.5885], ["Cu", "2d", "1/3", "2/3", 0.8251], ["Au", "1b", 0, 0, 0.5]]}}, "values": {"formation_energy_eV_per_atom": -0.084, "energy_above_hull_meV_per_atom": 43, "cohesive_energy_eV_per_atom": 4.01, "band_gap_eV": 0.0, "states_at_fermi_level_per_eV_per_atom": 0.31, "unenhanced_sommerfeld_coefficient_mJ_per_K2_per_mol_of_atoms": 0.73, "density_g_per_cm3": 11.2, "volume_Å3_per_atom": 13.18, "magnetic_order": "none", "formation_energy_with_spin_orbit_eV_per_atom": -0.085, "band_gap_with_spin_orbit_eV": 0.0, "states_at_fermi_level_with_spin_orbit_per_eV_per_atom": 0.31, "dimensions_of_bonding": 3, "is_polar": false, "nearest_neighbours_Å": {"Cu–Cu": 2.45, "Pd–Cu": 2.55, "Cu–Au": 2.59}, "neighbours": {"Pd1": "10 Cu at 2.55 to 2.94 Å and 4 Pd (1 at 2.67 and 3 at 2.90 Å)", "Pd2": "10 Cu (3 at 2.55, 4 at 2.63 and 3 at 2.93 Å), 1 Pd at 2.67 Å and 3 Au at 2.97 Å", "Cu1": "2 Cu at 2.46 Å and 6 Pd at 2.55 Å", "Cu2": "4 Cu (1 at 2.46 and 3 at 2.51 Å), 6 Pd (3 at 2.63 and 3 at 2.94 Å) and 1 Au at 2.72 Å", "Cu3": "1 Cu at 2.45 Å, 4 Pd (3 at 2.55 and 1 at 2.63 Å) and 3 Au at 2.59 Å", "Cu4": "4 Cu (1 at 2.45 and 3 at 2.51 Å) and 7 Pd (1 at 2.61, 3 at 2.63 and 3 at 2.93 Å)", "Au": "8 Cu (6 at 2.59 and 2 at 2.72 Å) and 6 Pd at 2.97 Å"}, "lowest_mixture_of_other_formulas": [{"formula": "Pd5Cu6Au", "space_group": "Cmmm", "share_of_atoms": 0.5, "formation_energy_eV_per_atom": -0.139, "structure_is_from": "OQMD"}, {"formula": "PdCu3", "space_group": "P4/mmm", "share_of_atoms": 0.333, "formation_energy_eV_per_atom": -0.102, "structure_is_from": "the Materials Project"}, {"formula": "PdCu2Au", "space_group": "I4/mmm", "share_of_atoms": 0.167, "formation_energy_eV_per_atom": -0.14, "structure_is_from": "OQMD"}], "energy_above_that_mixture_meV_per_atom": 43}, "notes_on_the_results": {"notes": ["No lower state came from starting with parallel spins."]}, "run_times": {"relaxation_and_ground_state": ["The learned potential PET-MAD, first guess at the structure, which DFT may not use (12 atoms): 15 s on 4 vCPUs (AMD EPYC).", "r²SCAN single point, 5 runs (12 atoms): from 11 s (72 k-points, spin-polarised) to 20 s (576 k-points) on 4 vCPUs (AMD EPYC), summing to 74 s.", "r²SCAN relaxation, 2 runs (12 atoms): 8 s (243 k-points, 5 steps) and 13 s (576 k-points, 4 steps) on 16 vCPUs (AMD EPYC).", "r²SCAN single point with band energies (12 atoms, 400 k-points, bands at 192 k-points): 15 s on 16 vCPUs (AMD EPYC).", "r²SCAN single point with density of states (12 atoms, 144 k-points, 1,152-point k-mesh for the density of states): 11 s on 16 vCPUs (AMD EPYC).", "r²SCAN+SOC single point with density of states (12 atoms, 144 k-points, 1,152-point k-mesh for the density of states): 26 s on 16 vCPUs (Intel Xeon).", "Together these used 25 vCPU-minutes."]}}